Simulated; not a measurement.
{"formula": "BaSiN2", "space_group": "Cmce", "property": "Bader charges", "method": {"name": "r²SCAN, with Bader's analysis of the density", "program": "our DFT code", "known_error": "In our tests on over 100 crystals, our DFT code's and VASP's mean charges of an element differed by 0.01 e in the median, and by about 0.3 e at most, in perchlorates, where our DFT code's match a calculation with all the electrons."}, "notes": ["A Bader charge is not an oxidation state: in a salt it's usually smaller, and in an alloy it also counts how the atoms share the space.", "Our own script averages the atoms' charges, and gives any maximum of the density on a bond between two like atoms of a non-metal or metalloid to those atoms.", "The remaining notes are on the crystal's structure and ground state.", "The gap in r²SCAN is typically 20 to 30% too narrow, by our tests."], "structure": {"cell": {"a": 5.612, "b": 11.444, "c": 7.595}, "sites": [["Ba", "8f", 0, 0.1638, 0.0638], ["Si", "8f", 0, 0.0487, 0.6402], ["N", "8e", 0.25, 0.4044, 0.25], ["N", "8f", 0, 0.1012, 0.4201]], "relaxed_in": "r²SCAN", "starting_structure": "a measured one from the Crystallography Open Database"}, "values": {"mean_charges_e": {"Ba": 1.47, "Si": 3.15, "N": -2.31}, "mean_basin_volumes_Å3": {"Ba": 23.6, "Si": 3.3, "N": 17.0}}, "ground_state": {"method": "r²SCAN", "program": "our DFT code", "energy_above_hull_meV_per_atom": 0, "magnetic_order": "none"}, "run_times": {"this_property": ["Our DFT code, r²SCAN single point with Bader charges (16 atoms, 160 k-points): 30 s on 4 vCPUs (AMD EPYC)."]}}